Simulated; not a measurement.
{"formula": "TiNi9Ga2", "space_group": "P4/mmm", "property": "orbital make-up of the electronic states", "method": {"name": "r²SCAN, with Löwdin's projections of the states", "program": "our DFT code", "known_error": "In our tests on 61 crystals, our DFT code and VASP agreed within 0.05 eV on a centre and 1 point on a share nine times in ten, but another choice of orbitals often changes a share by 10 to 60% of itself, and typically moves a centre by 0.1 eV, or by 0.3 for an early metal's d and 0.7 for a metal's p."}, "notes": ["Our DFT code projects the states on free atoms' orbitals, made orthogonal by Löwdin's method, and our own script averages over energy, so counts and shares are approximate.", "A shell's centre is the mean energy of the middle 80% of its filled states, over all its element's atoms, and its marks are the means around their 10% and 90% points. Its count includes its share of the bonds, so a formally empty shell has one too.", "Energies are from the Fermi level, and states are counted down to −12 eV, or −17 for Ti 3d, Ga 4s and Ga 4p. A shell may have gaps between its marks, so its centre is a mean and needn't be a level. Weight in a distant band can pull a mark far out, and the centre too.", "Densities of states are of both spins, and are converged to about 5%, except beside narrow peaks and in dips. Those at the Fermi level are averaged over about 0.1 eV, so beside a steep edge they take in its tail.", "The rest of the states lies in shells that aren't named, such as most elements' outer s, or in no orbital, as between the atoms. Most metals' empty p shells aren't projected on, so their neighbours' counts and shares take in part of that weight."], "caution": "The crystal's structure or ground state is in some doubt; see the notes after the results.", "structure": {"cell": {"a": 3.557, "c": 10.587}, "sites": [["Ti", "1a", 0, 0, 0], ["Ni", "1c", 0.5, 0.5, 0], ["Ni", "2e", 0, 0.5, 0.5], ["Ni", "2h", 0.5, 0.5, 0.3349], ["Ni", "4i", 0, 0.5, 0.1685], ["Ga", "2g", 0, 0, 0.3353]], "relaxed_in": "r²SCAN", "starting_structure": "a calculated one from the Alexandria database"}, "values": {"filled_shells": {"Ti 3d": {"electrons_per_atom": 3.0, "centre_eV": -2.75, "lower_mark_eV": -4.6, "upper_mark_eV": -0.9}, "Ni 3d": {"electrons_per_atom": 8.8, "centre_eV": -2.04, "lower_mark_eV": -3.8, "upper_mark_eV": -0.7}, "Ga 4s": {"electrons_per_atom": 1.3, "centre_eV": -7.45, "lower_mark_eV": -9.9, "upper_mark_eV": -2.1}, "Ga 4p": {"electrons_per_atom": 2.5, "centre_eV": -4.38, "lower_mark_eV": -7.4, "upper_mark_eV": -1.8}}, "states_at_the_fermi_level_per_eV_per_atom": 0.63, "mean_states_per_eV_per_atom_in_ranges_from_the_fermi_level": {"−1.5 to 0 eV": 1.82, "−0.3 to 0 eV": 0.57, "0 to 0.3 eV": 0.53, "0 to 1.5 eV": 0.54}, "shares_at_the_fermi_level_percent": {"Ni 3d": 88, "Ti 3d": 3, "Ga 4p": 3, "Ga 4s": 1, "the rest": 6}, "states_at_the_fermi_level_per_eV_per_atom_of_its_element": {"Ti 3d": 0.23, "Ni 3d": 0.74, "Ga 4s": 0.028, "Ga 4p": 0.096}}, "ground_state": {"method": "r²SCAN", "program": "our DFT code", "energy_above_hull_meV_per_atom": 0, "magnetic_order": "ferromagnetic", "kind_of_order_is_decided_in_this_method": false}, "notes_on_the_results": {"notes": ["Within 1.5 eV of the Fermi level the density of states, per eV and atom and averaged over about 0.1 eV, is highest (2.81) at −1.35 eV. Within 1.5 eV of the Fermi level it is lowest (0.25) at +0.50 eV.", "The remaining notes are on the crystal's structure and ground state.", "The magnetic order is undecided, since the lowest states are too close to rank with confidence. DFT often gives a metal weak moments that the real one lacks, so this one's may not be real."]}, "run_times": {"this_property": ["Our DFT code, r²SCAN single point with density of states (12 atoms, 400 k-points, 2,268-point k-mesh for the density of states, spin-polarised): 60 s on 16 vCPUs (AMD EPYC)."]}}